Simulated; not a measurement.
{"formula": "Dy2O2(CN2)", "space_group": "P-3m1", "property": "electric field gradients and quadrupole couplings", "method": {"name": "r²SCAN", "program": "our DFT code", "known_error": "In our tests on 74 crystals, 83 quadrupole couplings of various elements lay typically 10% from the measured ones, and within 25% four times in five, though small ones can be far off."}, "notes": ["The gradients are for atoms at rest. Vzz is the tensor's principal value of largest size. A coupling is the size of eQVzz/h, for the isotope's tabulated quadrupole moment Q (Stone, IAEA, INDC(NDS)-0833, 2021).", "Any hyperfine field from the 4f moments of Dy is left out.", "The remaining notes are on the crystal's structure and ground state.", "Dy is calculated as trivalent, with its 4f electrons held in the core, so their moment and levels are left out. Its PAW file is pslibrary's, regenerated with an added f projector that was set by agreement with VASP.", "The gap in r²SCAN is usually too narrow, but the 4f levels that are left out, above all Pr's and Tb's, can really lie inside a wide gap, and make the real one narrower still."], "structure": {"cell": {"a": 3.705, "c": 8.156}, "sites": [["Dy", "2d", "1/3", "2/3", 0.3229], ["C", "1a", 0, 0, 0], ["O", "2d", "1/3", "2/3", 0.6026], ["N", "2c", 0, 0, 0.1504]], "relaxed_in": "r²SCAN", "starting_structure": "a calculated one from the Materials Project"}, "values": {"sites": {"Dy": {"Vzz_1e21_V_per_m2": null}, "C": {"Vzz_1e21_V_per_m2": -4.22, "asymmetry": 0.0}, "O": {"Vzz_1e21_V_per_m2": -0.67, "asymmetry": 0.0, "isotope": "17O", "quadrupole_coupling_size_MHz": 0.418, "highest_NQR_line_MHz": 0.125}, "N": {"Vzz_1e21_V_per_m2": 1.51, "asymmetry": 0.0, "Vzz_axis": "along c (towards a neighbouring C)", "isotope": "14N", "quadrupole_coupling_size_MHz": 0.746, "highest_NQR_line_MHz": 0.56}}}, "ground_state": {"method": "r²SCAN", "program": "our DFT code", "energy_above_hull_meV_per_atom": 0, "magnetic_order_without_4f_moments": "none"}, "notes_on_the_results": {"notes": ["In 10²¹ V/m², Vzz comes out as +11.8 (asymmetry 0.00) at Dy. That isn't given as a value, since the 4f electrons are frozen as a round shell, which leaves out their own gradient.", "By Löwdin's projections, N's p orbital along the axis of Vzz holds 1.33 electrons, and the two across it 1.41 each on average. These counts move charge from anions to cations, so they compare only between sites with like neighbours, and to about 0.03 electron. In our tests an imbalance of under 0.2 electron followed the gradient poorly."]}, "run_times": {"this_property": ["Our DFT code, r²SCAN single point with electric field gradients (7 atoms, 500 k-points): 6 s on 4 vCPUs (AMD EPYC).", "Our DFT code, r²SCAN single point (7 atoms, 500 k-points): 6 s on 4 vCPUs (AMD EPYC).", "Together these used 48 vCPU-seconds."]}}